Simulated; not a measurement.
{"formula": "BaNi2Rh", "space_group": "R-3m", "property": "a calculation that gave no result", "of": {"calculation": "magnetocrystalline anisotropy", "settings": {"functional": "r2SCAN", "self-consistent": false}}, "method": {"name": "magnetocrystalline anisotropy, for the crystal as relaxed in r²SCAN", "program": "dft"}, "caution": "The crystal's structure or ground state is in some doubt; see the notes after the results.", "structure": {"cell": {"a": 4.2, "c": 16.181}, "sites": [["Ba", "3a", 0, 0, 0], ["Ni", "6c", 0, 0, 0.181], ["Rh", "3b", 0, 0, 0.5]], "relaxed_in": "r²SCAN", "starting_structure": "a calculated one from the Alexandria database"}, "ground_state": {"method": "r²SCAN", "program": "dft", "energy_above_hull_meV_per_atom": 45, "magnetic_order": "antiferromagnetic", "kind_of_order_is_decided_in_this_method": false}, "notes_on_the_results": {"notes": ["The anisotropy is not settled, since the finest k-mesh gives K = −0.26 MJ/m³, but only to within about 0.50. Spin–orbit coupling is added to the collinear state by second variation. In r²SCAN the spin moments within atomic spheres are Ni ±0.32, Rh ±0.28 μB. The magnetic atoms are taken to be those of Ni and Rh. The finest k-mesh has 10,584 points, with 98 empty bands and a smearing of 0.1 eV.", "The remaining notes are on the crystal's structure and ground state.", "The magnetic order is undecided, since the lowest states are too close to rank with confidence. DFT often gives a metal weak moments that the real one lacks, so this one's may not be real."]}, "run_times": {"this_calculation": ["r²SCAN single point with force-theorem magnetic anisotropy, 3 runs (8 atoms, 392 k-points, spin-polarised): from 40 s to 6.4 min (10,584-point k-mesh for the non-self-consistent bands) on 16 vCPUs (AMD EPYC), summing to 8.8 min.", "pymatgen, Ewald sums of magnetic dipoles: 1 s on 4 vCPUs (AMD EPYC).", "Together these used 2.4 vCPU-hours."]}}